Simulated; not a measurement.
{"material": "amorphous Ta₈₉Al₆Zr₅ oxide", "nominal_atomic_percent": {"Al": 1.76, "O": 70.72, "Ta": 26.06, "Zr": 1.46}, "how_its_cells_were_made": "The learned potential PET-MAD-S 1.6 cooled 6 melts of about 101 atoms (starting temperature 3900 to 4500 K) at 87 to 98 K/ps, with its pressure corrected to DFT's, to 45% of their starting temperature, and then to 300 K in a few ps. VASP, in r²SCAN+rVV10 without spin, then relaxed each glass's atoms and volume at 0 K. Springs kept the hot anions from pairing. So fast a quench leaves more disorder than a real glass has, and the composition may really crystallise or unmix.", "cells": 6, "density": {"method": "The volume that VASP's r²SCAN+rVV10 gave after the learned potential's quench.", "known_error": "It was 4% from the measured density (root mean square) in 45 oxide glasses and dense films.", "g_per_cm3": 7.41}, "thermal_conductivity": {"method": "Calculated by the harmonic theory of Allen and Feldman, in r²SCAN+rVV10 without spin, by our plane-wave PAW DFT code. That relaxed each cell's atoms again at its volume, to 0.003 eV/Å, and found its force constants by perturbation theory, at 500 eV and Γ. They were interpolated to 4×4×4 wavevectors, with the long-ranged forces of the Born charges. A mode's diffusivity sums its couplings to the others by the heat flux, and we gave that sum's delta function a Gaussian's standard deviation of 1.1 to 1.2 meV, which is four spacings of the lower half of the modes. The modes have Bose–Einstein statistics, and the structure is frozen at every temperature. Anharmonicity, the long free paths of sound waves, any electrons' heat and a film's interfaces are left out.", "known_error": "It usually reads low, and it failed its check on films. For about 55 bulk oxide glasses at room temperature, it gave a median 0.8 of the measured value, and 0.65 to 1.1 for eight in ten. About a quarter of those were measured as diffusivities, which we multiplied by our own heat capacities. For 19 oxide and nitride films the median was 0.8 too, but that range was 0.5 to 1.6, and it predicted the changes between one laboratory's films no better than assuming none. In–Zn and In–Ga–Zn oxides read 0.45 to 0.75, and no oxide of Hf or Zr could be checked. Other temperatures are nearly unchecked, and the cold values can be much lower still, as Si₃N₄'s was at 100 K.", "numerical_tests": "In tests on three to fourteen oxide cells each, other k-points, a higher cutoff or HSE06 moved the value at 300 K by under 2%. Twice the atoms moved Al₂O₃'s by 2%, and SiO₂'s by −1 ± 8%. VASP's force constants, with our own sum, agreed within 3% in two cells.", "cautions": ["Some of these results are doubtful; see the notes after them."], "at_300_k_w_per_m_k": 0.694, "its_standard_error_over_the_cells": 0.04, "by_cell_at_300_k_w_per_m_k": {"1": 0.779, "2": 0.677, "3": 0.643, "4": 0.535, "5": 0.734, "6": 0.794}, "thermal_diffusivity_at_300_k_mm2_per_s": 0.307, "by_temperature_w_per_m_k": {"100 K": 0.357, "150 K": 0.483, "200 K": 0.574, "250 K": 0.643, "300 K": 0.694, "400 K": 0.761, "500 K": 0.801, "600 K": 0.826}, "notes_on_the_results": {"cautions": ["In cell 3, some interpolated modes away from Γ are imaginary, and are left out."]}}, "minimum_thermal_conductivity": {"method": "Cahill and Pohl's formula, for comparison, with the speeds of sound from Voigt's averages of VASP's r²SCAN+rVV10 elastic constants. For those a learned potential proposed how the ions follow a strain.", "known_error": "For about 75 oxides and nitrides, the value at 300 K was a median 1.0 times the measured one, and 0.7 to 1.6 for eight in ten. Such cells' Young's moduli average about a fifth under the measured ones, so the speeds are probably a tenth low.", "longitudinal_and_transverse_speeds_km_per_s": [4.15, 2.26], "at_300_k_w_per_m_k": 0.79, "at_high_temperature_w_per_m_k": 0.85}, "thermodynamics": {"method": "Our harmonic sums over the same r²SCAN+rVV10 modes of our DFT code, at constant volume.", "known_error": "They weren't checked against measurements. They leave out anharmonicity, expansion, the glass transition and the configurational entropy.", "heat_capacity_j_per_g_k": {"100 K": 0.129, "150 K": 0.19, "200 K": 0.238, "250 K": 0.275, "300 K": 0.303, "400 K": 0.341, "500 K": 0.363, "600 K": 0.377}, "vibrational_entropy_at_300_k_j_per_k_and_mole_of_atoms": 19.8, "zero_point_energy_mev_per_atom": 72.9}, "vibrations": {"method": "Our sums over the same harmonic r²SCAN+rVV10 modes and Allen–Feldman diffusivities of our DFT code, with the cells pooled. A participation ratio is 1 where all atoms share a mode's energy equally.", "known_error": "They weren't checked against measurements. In four cells of various glasses, VASP's wavenumbers agreed within about 5 cm⁻¹ (root mean square). So small a cell describes the lowest band poorly, and overstates a localised mode's participation ratio.", "columns": ["per cent of the modes", "their mean diffusivity in mm²/s", "per cent of the conductivity at 300 K", "their mean participation ratio at Γ", "per cent of the infrared intensity at Γ, by the Born charges of every cell"], "by_wavenumber_per_cm": {"0 to 100": [10.5, 0.508, 23.5, 0.24, 0.9], "100 to 200": [17.2, 0.329, 24.1, 0.34, 4.2], "200 to 300": [15.9, 0.29, 18.3, 0.38, 12.3], "300 to 400": [13.7, 0.279, 13.6, 0.35, 14.1], "400 to 500": [12.0, 0.208, 7.8, 0.27, 11.6], "500 to 600": [8.4, 0.183, 4.0, 0.19, 16.7], "600 to 700": [8.6, 0.231, 4.2, 0.21, 23.4], "700 to 800": [4.6, 0.235, 1.9, 0.19, 9.3], "800 to 900": [4.3, 0.348, 1.9, 0.21, 4.5], "900 to 1000": [4.1, 0.203, 0.8, 0.14, 2.6], "1000 to 1100": [0.7, 0.077, 0.0, 0.08, 0.4]}}, "dielectric_response": {"method": "Perturbation theory in r²SCAN+rVV10 by our DFT code, on a shifted 2×2×2 mesh, with the ions' part from the harmonic modes at Γ. One soft mode can dominate that part in a cell, so these are medians over every cell.", "known_error": "These weren't themselves checked against measurements. In 356 oxide cells both constants were a median 2% above those of a method in VASP, whose static constant erred by about 25% against measured oxides. That one was 1.6 to 1.8 times too high for five of nine films with much La or Zr, and only 0.4 to 0.6 of the four highest measured constants, those of Nb₂O₅, SrTa₂O₆, LaLuO₃ and a bismuth borate.", "electronic_dielectric_constant": 4.27, "static_dielectric_constant": 21.0, "mean_born_charges_e": {"Al": 3.46, "O": -2.45, "Ta": 6.11, "Zr": 5.68}}, "run_times": ["r²SCAN+rVV10 relaxation, perturbation theory with a field and Allen–Feldman sums in our DFT code, 6 runs (99 to 103 atoms): 415 to 725 s each on 16 vCPUs (AMD EPYC)."]}